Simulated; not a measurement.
{"formula": "BaCaMgSbAs", "space_group": "Cmc2_1", "property": "band gap under pressure", "method": {"name": "r²SCAN+rVV10, from cells of slightly less and more volume with the shape and atoms relaxed, at 0 K", "program": "dft", "known_error": "In our tests of r²SCAN on nine mostly stiff crystals without moments, the gap's dE/d ln V was on average 1.0 eV from the measured one and its dE/dP 7 meV per GPa, though a soft crystal's error per GPa can be many times that."}, "notes": ["The slopes leave out spin–orbit coupling, which can change them.", "The remaining notes are on the crystal's structure and ground state.", "Without spin–orbit coupling, a narrow gap in r²SCAN+rVV10 of a compound of Sb, Te, Hg or Tl can be too wide as well as too narrow."], "structure": {"cell": {"a": 4.596, "b": 18.399, "c": 7.204}, "sites": [["Ba", "4a", 0, 0.1913, 0], ["Ca", "4a", 0, 0.0203, 0.2775], ["Mg", "4a", 0, 0.4113, 0.117], ["Sb", "4a", 0, 0.1648, 0.511], ["As", "4a", 0, 0.4478, 0.4893]], "relaxed_in": "r²SCAN+rVV10", "starting_structure": "a calculated one from the Open Quantum Materials Database"}, "values": {"gap_slope_with_pressure_meV_per_GPa": -45.1, "gap_slope_with_log_volume_eV": 1.89, "least_direct_gap_slope_with_log_volume_eV": 1.55, "hydrostatic_bulk_modulus_GPa": 41.8}, "ground_state": {"method": "r²SCAN+rVV10", "program": "dft", "energy_above_hull_meV_per_atom": 8, "band_gap_eV": 0.89, "band_gap_with_spin_orbit_eV": 0.8, "magnetic_order": "none"}, "notes_on_the_results": {"notes": ["With 2% less and more volume (steps of 0.02 in ln V), and the shape and atoms relaxed, the pressure changes by +0.87 and −0.80 GPa, which is a bulk modulus of 41.8 GPa. Each 1% of volume changes a by 0.27%, b by 0.32% and c by 0.40%.", "The r²SCAN+rVV10 gap changes by −39 meV when squeezed and by +36 meV when stretched, so dE/d ln V is 1.89 eV and dE/dP is −45.1 meV per GPa.", "The least direct gap changes by −32 meV when squeezed and by +30 meV when stretched, so its dE/d ln V is 1.55 eV and its dE/dP is −37.2 meV per GPa."]}, "run_times": {"this_property": ["r²SCAN+rVV10 relaxation in a fixed cell, 6 runs (10 atoms, 120 k-points): from 17 s (2 steps) to 35 s (5 steps) on 16 vCPUs (AMD EPYC), summing to 2.4 min.", "r²SCAN+rVV10 single point with band energies, 3 runs (10 atoms, 120 k-points, bands at 31 k-points): 13 to 17 s each on 16 vCPUs (AMD EPYC), summing to 44 s.", "Together these used 50 vCPU-minutes."]}}